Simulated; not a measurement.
{"formula": "ScFe4Al8", "space_group": "I4/mmm", "property": "core-level shift in X-ray photoemission", "of": {"line": "Sc 2p", "reference": "scandium, in space group 194"}, "method": {"name": "r²SCAN without spin–orbit coupling, with a core electron lifted to the Fermi level on one atom in a supercell of 39 atoms, and the valence electrons relaxed (ΔSCF). Our own script subtracts the reference crystal's result", "program": "VASP 6.6.1", "known_error": "Our only tests on magnets were ten lines of Fe, Co, Ni, NiO, Co₃Sn₂S₂, CuBi₂O₄ and VN (to which r²SCAN gives moments), of which divalent Cu's lay 1.5 eV below the measured one, and the others from 0.7 below to 0.4 above, while in ionic oxides without moments most lines were about 1 eV too high."}, "notes": ["A positive shift is a higher binding energy than the reference's. The initial-state part is from the level's depth in the ground state, and the screening part is positive where the hole is screened less well than in the reference. Satellites, vibrations and surfaces are left out.", "The level's depth is from the crystal's own cell, and the screening part from two runs of the supercell with the same settings, with the hole and without. There the hole's atom is a species of its own, and the others may have softer PAW files.", "The reference was calculated at its measured structure.", "The remaining notes are on the crystal's structure and ground state.", "r²SCAN can give a metal moments that are too large, or that the real one lacks, and can choose the wrong order."], "values": {"binding_energy_from_the_fermi_level_eV": 398.48, "binding_energy_shift_eV": 0.18, "initial_state_part_eV": 0.12, "screening_part_eV": 0.06, "counted_from": "the Fermi level", "reference_counted_from": "the Fermi level"}, "structure": {"cell": {"a": 8.609, "c": 4.97}, "sites": [["Sc", "2a", 0, 0, 0], ["Fe", "8f", 0.25, 0.25, 0.25], ["Al", "8i", 0.3375, 0, 0], ["Al", "8j", 0.2815, 0.5, 0]], "relaxed_in": "r²SCAN", "starting_structure": "a calculated one from the Materials Project"}, "ground_state": {"method": "r²SCAN", "program": "our DFT code", "energy_above_hull_meV_per_atom": 0, "magnetic_order": "ferromagnetic"}, "notes_on_the_results": {"notes": ["The spins were started in the crystal's ferromagnetic order. The reference, scandium, is calculated with no moments allowed, so any shift includes what the moments themselves do. The hole changes its atom's valence moment from 0.2 to 1.3 μB. A real line then has satellites, and this is the energy of its best screened part."]}, "run_times": {"this_property": ["VASP, r²SCAN ground state with its core levels, 2 runs: 26 s (2 atoms, 5,200 k-points) and 5.7 min (13 atoms, 500 k-points, spin-polarised) on 16 vCPUs.", "VASP, r²SCAN ΔSCF core-level binding energy from a ground state and a core-hole run, 2 runs: 8.7 min (39 atoms, 75 k-points, spin-polarised) and 11 min (36 atoms, 48 k-points) on 16 vCPUs.", "Together these used 6.8 vCPU-hours.", "Its runs, timed or not, include those on its reference."]}}